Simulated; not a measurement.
{"formula": "BaCaSnSb2", "space_group": "Cmc2_1", "property": "band gap", "method": {"name": "HSE06, without phonons or spin–orbit coupling, but for the values that name the coupling", "program": "dft"}, "notes": ["HSE06's band edges were sought on its k-mesh, at points where the ground state's bands lie at or near their edges, and where its own levels pointed to a narrower gap. So a place that symmetry doesn't fix is usually taken from those bands, and is only rough.", "The change that spin–orbit coupling makes to the gap is from HSE06 made self-consistent with it.", "The gap with the coupling is the one to compare with measurement.", "In our tests on 16 gaps under 4 eV, HSE06 with the coupling was 0.2 eV narrower than measured on average, and it can be 1 eV narrower in an ionic crystal.", "Coordinates of k are in the reciprocal axes of the conventional cell.", "The remaining notes are on the crystal's structure and ground state.", "The ground state's two gaps alone don't show whether spin–orbit coupling has inverted the bands."], "caution": "Some of these results are doubtful; see the notes after them.", "values": {"band_gap_eV": 0.33, "gap_type": "direct", "valence_top_at": "near k = (0.05, 0, 0)", "conduction_bottom_at": "near k = (0.05, 0, 0)", "least_direct_gap_eV": 0.33, "band_gap_with_spin_orbit_eV": 0.15, "least_direct_gap_with_spin_orbit_eV": 0.15}, "structure": {"cell": {"a": 4.923, "b": 20.054, "c": 7.078}, "sites": [["Ba", "4a", 0, 0.2084, 0], ["Ca", "4a", 0, 0.4261, 0.107], ["Sn", "4a", 0, 0.0443, 0.2737], ["Sb", "4a", 0, 0.1671, 0.5112], ["Sb", "4a", 0, 0.4176, 0.5556]], "relaxed_in": "r²SCAN+rVV10", "starting_structure": "a calculated one from the Open Quantum Materials Database"}, "ground_state": {"method": "r²SCAN+rVV10", "program": "dft", "energy_above_hull_meV_per_atom": 62, "band_gap_eV": 0.27, "band_gap_with_spin_orbit_eV": 0.11, "magnetic_order": "none"}, "notes_on_the_results": {"notes": ["In so narrow a gap the coupling may have inverted the bands, which this calculation doesn't check."], "on_the_method": {"known_error": "In our tests on 27 semiconductors to which it gave under 1 eV, HSE06 missed the measured gap by 0.2 eV on average."}}, "run_times": {"this_property": ["HSE06 single point with band energies, 9 runs (10 atoms): from 45 s (48 k-points, bands at 2 k-points) to 83 s (48 k-points, bands at 11 k-points) on 16 vCPUs (AMD EPYC), summing to 9.2 min.", "HSE06+SOC single point with band energies, 4 runs (10 atoms, 36 k-points): from 3.5 min (bands at 1 k-point) to 9.6 min (bands at 10 k-points) on 32 vCPUs (AMD EPYC), summing to 26 min.", "Together these used 16 vCPU-hours."]}}